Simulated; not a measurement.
{"formula": "Dy3TaO7", "space_group": "C222_1", "property": "dielectric response", "method": {"name": "r²SCAN perturbation theory, at 0 K", "program": "our DFT code", "known_error": "In our tests against measurements, in r²SCAN, electronic permittivities under 5, in transition metals' compounds, were typically 10% off (4 crystals), and static ones from 20 to 40 were 16% off (20, mostly measured at room temperature); in oxides with 4f in the core, three electronic ones were within 7% and four static ones under 30 were 1 to 22% off."}, "notes": ["The indices and the reflectance, at normal incidence, hold well below the gap and above the vibrations, and the polarisability is by Clausius and Mossotti's relation. A single permittivity is a mean over directions, and the single index and the reflectance follow from the mean electronic permittivity. The principal indices are listed lowest first, and the birefringence is their spread.", "Tensors have x along a and y in the plane of a and b, and a Born tensor is that of the atom at its site's listed position, with a row for each direction of the field. An element's sites are numbered in the structure's order.", "The listed frequencies are harmonic, at Γ and transverse, with each degenerate set given once. Stability away from Γ wasn't calculated.", "The static permittivity is for a cell that keeps its shape, so it leaves out any part from a piezoelectric strain.", "The values leave out spin–orbit coupling.", "The remaining notes are on the crystal's structure and ground state.", "Dy is calculated as trivalent, with its 4f electrons held in the core, so their moment and levels are left out. Its PAW file is pslibrary's, regenerated with an added f projector that was set by agreement with VASP.", "The gap in r²SCAN is usually too narrow, but the 4f levels that are left out, above all Pr's and Tb's, can really lie inside a wide gap, and make the real one narrower still.", "The ground state's values with spin–orbit coupling are our DFT code's without it, plus the changes that VASP finds in r²SCAN, since our DFT code can't add it with our PAW files that hold 4f electrons in the core."], "values": {"static_permittivity": 22.0, "electronic_permittivity": 4.23, "ionic_permittivity": 17.7, "refractive_index": 2.06, "principal_refractive_indices": [2.028, 2.069, 2.072], "birefringence": 0.044, "reflectance_below_the_gap": 0.119, "electronic_polarisability_Å3_per_formula_unit": 18.0, "static_permittivity_tensor": [[22.0, 0, 0], [0, 21.8, 0], [0, 0, 22.1]], "electronic_permittivity_tensor": [[4.28, 0, 0], [0, 4.29, 0], [0, 0, 4.11]], "born_charges_e": [{"site": "Dy1", "mean": 3.8, "tensor": [[3.73, 0, 0], [0, 3.56, -0.04], [0, -0.01, 4.11]]}, {"site": "Dy2", "mean": 4.01, "tensor": [[3.89, -0.07, -0.23], [0.15, 4.34, 0], [-0.1, -0.07, 3.79]]}, {"site": "Ta", "mean": 6.66, "tensor": [[6.93, 0, 0], [0, 6.58, 0.44], [0, 1.11, 6.47]]}, {"site": "O1", "mean": -2.6, "tensor": [[-2.84, 0, 0.14], [0, -2.45, 0], [0.19, 0, -2.49]]}, {"site": "O2", "mean": -2.76, "tensor": [[-1.64, 0, 0.03], [0, -2.09, 0], [0.03, 0, -4.56]]}, {"site": "O3", "mean": -2.63, "tensor": [[-2.85, 0, 0.21], [0, -2.76, 0], [0.16, 0, -2.28]]}, {"site": "O4", "mean": -2.6, "tensor": [[-2.62, 1.35, -0.28], [1.29, -2.96, 0.29], [-0.34, 0.38, -2.22]]}, {"site": "O5", "mean": -2.64, "tensor": [[-2.94, 0.83, 0.09], [0.8, -2.8, -0.13], [0.27, -0.32, -2.19]]}], "infrared_active_frequencies_cm-1": [72, 83, 86, 92, 102, 120, 124, 124, 129, 138, 158, 162, 166, 174, 177, 197, 202, 227, 239, 251, 259, 287, 289, 291, 305, 307, 317, 344, 361, 366, 381, 383, 398, 402, 408, 434, 470, 475, 487, 493, 514, 522, 579, 617, 664, 673, 685, 716, 892], "permittivity_that_each_adds": [0.06, 0.02, 0.0, 0.42, 0.07, 1.06, 0.08, 0.89, 0.09, 0.1, 0.12, 0.55, 1.52, 0.22, 0.03, 0.52, 0.42, 0.07, 2.16, 1.82, 0.25, 0.63, 0.48, 1.97, 0.0, 0.27, 1.22, 1.0, 0.1, 0.04, 0.54, 0.05, 0.02, 0.0, 0.06, 0.09, 0.08, 0.03, 0.05, 0.1, 0.04, 0.12, 0.09, 0.07, 0.1, 0.11, 0.03, 0.0, 0.0], "other_optical_frequencies_cm-1": [81, 94, 134, 150, 180, 276, 310, 315, 331, 427, 453, 542, 564, 795], "highest_polar_longitudinal_frequency_cm-1": 893}, "structure": {"cell": {"a": 7.511, "b": 10.474, "c": 7.414}, "sites": [["Dy", "4a", 0.0349, 0, 0], ["Dy", "8c", 0.2322, 0.2681, 0.7589], ["Ta", "4a", 0.5019, 0, 0], ["O", "4b", 0, 0.1292, 0.25], ["O", "4b", 0, 0.5685, 0.25], ["O", "4b", 0, 0.861, 0.25], ["O", "8c", 0.1791, 0.3714, 0.0441], ["O", "8c", 0.2054, 0.3773, 0.4759]], "relaxed_in": "r²SCAN", "starting_structure": "a calculated one from the Materials Project"}, "ground_state": {"method": "r²SCAN", "program": "our DFT code", "energy_above_hull_meV_per_atom": 0, "magnetic_order_without_4f_moments": "none"}, "notes_on_the_results": {"notes": ["Of the 17.7 that the ions add to the mean permittivity, 2.16 comes from the vibration at 239 cm⁻¹ (kinetic energy 91% O), 1.97 from that at 291 cm⁻¹ (88% O) and 1.82 from that at 251 cm⁻¹ (93% O). The lowest vibration that adds 0.1 or more is at 92 cm⁻¹ (52% Ta, 32% Dy and 16% O), and adds 0.42. The polar vibrations' mean frequency, weighted by what each adds and taken over inverse squares, is 197 cm⁻¹.", "The lowest optical vibration's kinetic energy is 77% Dy and 15% O, and the highest one's 100% O."]}, "run_times": {"this_property": ["Our DFT code, r²SCAN DFPT Γ-point phonons, permittivity and Born charges with their ground state (22 atoms, 36 k-points, 144-point k-mesh for the field's response in a reduced basis): 8.7 min on 16 vCPUs (AMD EPYC)."]}}